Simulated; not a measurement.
{"formula": "TlCuNpS3", "space_group": "Cmcm", "property": "effective masses", "method": {"name": "r²SCAN without spin–orbit coupling or phonons, as the bare bands' conductivity masses, averaged over each edge's carriers at 300 K", "program": "The DFT code and BoltzTraP2 26.3.1"}, "notes": ["A carrier's mass is the harmonic mean over directions.", "The distance to the next band is the least at one k-point, among the states within 0.1 eV of the edge.", "A density-of-states mass is that of one band with both spins which would hold as many carriers.", "The moments are held in their order, which a real crystal may have lost at 300 K. Another order, even of nearly the same energy, can halve or double a heavy mass.", "In reality an actinide's 5f bands are much changed by spin–orbit coupling and by correlation, which are left out, so the figures for any edge that is made of them are only a rough guide.", "Coordinates of k are in the reciprocal axes of the conventional cell.", "The remaining notes are on the crystal's structure and ground state.", "A partly filled 5f shell has several states in r²SCAN, and a calculation can end in one that is up to 0.1 eV per atom above the lowest, with another gap and another ranking of the magnetic orders.", "The ground state's moments on neptunium are the spins alone, without the orbital moments that spin–orbit coupling brings. The real moments on neptunium, and their order, may be quite different, or they may vanish.", "r²SCAN puts the filled 5f levels of neptunium too high and the empty ones too low, so the real gap may be much wider than r²SCAN's. The ground state leaves out spin–orbit coupling, which may narrow or close its gap.", "r²SCAN can choose the wrong magnetic order, or give one to a crystal that really has none."], "caution": "Some of these results are doubtful; see the notes after them.", "values": {"electron_mass_mₑ": 2.6, "electron_masses_by_direction_mₑ": {"along c": 1.6, "along a": 2.6, "along b": 6.6}, "electron_density_of_states_mass_mₑ": 2.8, "effective_density_of_conduction_states_at_300_K_per_cm3": 1.2e+20, "conduction_bottom_at": "near k = (0.33, 1, 0)", "distance_to_the_next_conduction_band_of_its_spin_eV": 0.0, "distance_to_the_conduction_bottom_of_the_other_spin_eV": 0.74, "hole_mass_mₑ": 3.1, "hole_masses_by_direction_mₑ": {"along c": 2.1, "along a": 2.4, "along b": 13}, "hole_density_of_states_mass_mₑ": 4.3, "effective_density_of_valence_states_at_300_K_per_cm3": 2.2e+20, "valence_top_at": "near k = (0.48, 0, 0)", "distance_to_the_next_valence_band_of_its_spin_eV": 0.0, "distance_to_the_valence_top_of_the_other_spin_eV": 0.12}, "structure": {"cell": {"a": 3.972, "b": 14.016, "c": 10.319}, "sites": [["Tl", "4c", 0, 0.2558, 0.25], ["Cu", "4c", 0, 0.5353, 0.25], ["Np", "4a", 0, 0, 0], ["S", "4c", 0, 0.9413, 0.25], ["S", "8f", 0, 0.3769, 0.5627]], "relaxed_in": "r²SCAN", "starting_structure": "a calculated one from the Open Quantum Materials Database"}, "ground_state": {"method": "r²SCAN", "program": "dft", "energy_above_hull_meV_per_atom": 0, "magnetic_order": "ferromagnetic", "kind_of_order_is_decided_in_this_method": false}, "notes_on_the_results": {"notes": ["HSE06 puts the valence top at Γ, so the holes' masses may differ from these.", "The gap of these bands, 0.86 eV, is well under HSE06's, 1.68, so their edges may be other states than the real ones, or have other shapes.", "The remaining notes are on the crystal's structure and ground state.", "The magnetic order is undecided, since the lowest states are too close to rank with confidence.", "The magnetic order is in doubt, since the runs that ranked the orders may have filled the orbitals differently."], "on_the_method": {"known_error": "We have no test on magnets or on bands as narrow as its holes', whose masses depend strongly on the functional, and whose real carriers often hop as small polarons."}}, "run_times": {"this_property": ["r²SCAN single point with band energies, 7 runs (12 atoms, 144 k-points, spin-polarised): from 2.8 min (bands at 2 k-points) to 4.2 min (bands at 257 k-points) on 16 vCPUs (Intel Xeon), summing to 23 min.", "BoltzTraP2, band interpolation and Boltzmann transport (12 atoms, 16 bands, 577 irreducible k-points): 18 s on 4 vCPUs (AMD EPYC).", "Together these used 6.1 vCPU-hours."]}}